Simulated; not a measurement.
{"formula": "Sc4GaGeN2", "space_group": "P-6m2", "property": "plasma frequency and Fermi velocity", "method": {"name": "r²SCAN", "program": "The DFT code and BoltzTraP2 26.3.1", "known_error": "In our tests on 28 metals, its plasma frequencies missed the measured ones by 13% in the median and were mostly too high, most of all in the magnets Fe and FeSn, at 1.7 and 2.6 times the measured."}, "notes": ["BoltzTraP2 interpolated the bands from 132 irreducible k-points. The sums over the Fermi surface are at 300 K, without spin–orbit coupling. The plasma frequency is Drude's, unscreened. All electrons are taken to have one mean free path λ, which isn't calculated. Correlations that make electrons heavier are left out."], "values": {"plasma_frequency_eV": 3.92, "rms_fermi_velocity_1e5_m_per_s": 4.65, "resistivity_times_mean_free_path_1e-16_ohm_m2": 15.7, "lowest_plasma_frequency_eV": 1.32, "highest_plasma_frequency_eV": 4.71, "resistivity_times_mean_free_path_along_best_axis_1e-16_ohm_m2": 11.1, "resistivity_times_mean_free_path_along_worst_axis_1e-16_ohm_m2": 90.2}, "structure": {"cell": {"a": 3.23, "c": 13.752}, "sites": [["Sc", "2g", 0, 0, 0.3426], ["Sc", "2h", "1/3", "2/3", 0.1649], ["Ga", "1a", 0, 0, 0], ["Ge", "1d", "1/3", "2/3", 0.5], ["N", "2i", "2/3", "1/3", 0.2544]], "relaxed_in": "r²SCAN", "starting_structure": "a calculated one from the Open Quantum Materials Database"}, "ground_state": {"method": "r²SCAN", "program": "dft", "energy_above_hull_meV_per_atom": 113, "magnetic_order": "none"}, "notes_on_the_results": {"notes": ["The plasma frequency is 4.71 eV in the ab plane and 1.32 along c, with a root mean square of 3.92. On their own k-mesh, these sums have 0.42 states per eV and atom at the Fermi level.", "The resistivity times λ is 11.1 × 10⁻¹⁶ Ω m² in the ab plane and 90.2 along c, with a harmonic mean of 15.7."]}, "run_times": {"this_property": ["r²SCAN single point with band energies, 2 runs (8 atoms, 432 k-points): 17 s (bands at 72 k-points) and 24 s (bands at 132 k-points) on 4 vCPUs (AMD EPYC).", "r²SCAN single point with band energies (8 atoms, 432 k-points, bands at 320 k-points): 12 s on 16 vCPUs (AMD EPYC).", "BoltzTraP2, band interpolation and Boltzmann transport, 2 runs (8 atoms, 5 bands): 6 s (72 irreducible k-points) and 6 s (132 irreducible k-points) on 4 vCPUs (AMD EPYC).", "Together these used 6.7 vCPU-minutes."]}}